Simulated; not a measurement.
{"material": "P-3m1 SiTe₂(0001) on I-43d Cu₁₅Si₄(100)", "family": "joints between two conductors", "design": {"substrate": "Cu15Si4", "film": "SiTe2", "fit": 1}, "method": "One abrupt interface between two stoichiometric slabs in vacuum, at 0 K, with the film strained to the substrate. Indices are on the axes of each space group's standard setting. Each crystal was relaxed beforehand in r²SCAN+rVV10 in VASP. The learned potential PET-MAD ranked its faces and endings, and with D3 chose the arrangement, and but for magnetic metals and some other magnets set the film's thinning and inner displacements and each slab's far face, which DFT holds as they are. r²SCAN+rVV10 in our DFT code (PAW, 480 eV, dipole correction) relaxed up to 6 Å on each side of the interface, and the same atoms of each slab alone, for up to three pairs of endings. The values are those of the pair with the highest work of separation less the cost of its two cuts, which is the potential's less what the bare slabs gain in DFT.", "check_against_measurements": {"summary": "The works were compared with published values for 30 pairs. The 6 pairs of solid elements, whose values rest on estimated surface energies, were 0.27 J/m² off (root mean square), but the 24 of a metal on a carbide, nitride or boride, mostly measured as liquid drops and then raised by 28% (the median by which the solid metals' calculated surface energies exceed their liquids' measured surface tensions), were 1.3 J/m² too high on average, and their differences hardly beat predicting none (1.15 against 1.26 J/m²). The work functions of 41 faces, nearly all of elements, were 0.31 eV off, and 0.11 eV too low on average. Works between other compounds, and the distance, are unchecked. About a fifth of the library was added after this comparison: most of its magnets, ordered alloys and semimetals, every crystal of over 24 atoms, and those with Pr, Nd or a noble gas.", "properties": {"work of separation": {"bar": "missed, with an error in a change of 1.18 J/m², against a bar of 0.45 and 1.44 for predicting no change", "least_change_taken_as_resolved": "1.45 J/m²"}, "contact potential": {"bar": "missed, with an error in a change of 0.41 eV, against a bar of 0.30 and 0.82 for predicting no change", "least_change_taken_as_resolved": "0.45 eV"}}}, "warnings": ["Only those faces of Cu₁₅Si₄ that have small cells were tried, so it may have one of lower energy.", "Nothing tests how far the two crystals would react in time, or whether this interface could be grown. Other faces, endings or oxygen contents can give very different values."], "caution": "Some of these results are doubtful; see the notes after them.", "substrate": {"formula": "Cu15Si4", "space_group": "I-43d", "lattice_lengths_A": [9.591, 9.591, 9.591], "face": "(100)", "cells_in_the_ending": 1, "outer_planes_before_relaxing": "Cu₂, Cu₂Si₂ at 0.4 Å, Cu₄ at 1.0 Å, Cu₃ at 1.3 Å", "on_the_relaxed_bare_face": "each element's outermost atom lies at a depth of 0.0 Å for Cu and 0.2 Å for Si", "bare_work_function_eV": 4.69}, "film": {"formula": "SiTe2", "space_group": "P-3m1", "lattice_lengths_A": [3.786, 3.786, 6.783], "face": "(0001)", "cells_in_the_ending": 1, "outer_planes_before_relaxing": "Te, Si at 1.6 Å", "on_the_relaxed_bare_face": "each element's outermost atom lies at a depth of 0.0 Å for Te and 1.6 Å for Si", "note": "The lattice lengths are the unstrained crystal's, and the bare levels the strained film's.", "bare_work_function_eV": 4.94}, "fit": "15 cells of SiTe₂(0001) on 2 of Cu₁₅Si₄(100), with [25-70] along [01-1], in 184.0 Å² and 280 atoms; the film is strained by +1.3% and −2.5% in the plane and +0.9% along its normal", "values": {"work_of_separation_J_per_m2": 1.25, "shortest_distance_across_A": 2.5, "contact_potential_eV": 0.25}, "standard_errors": {"work_of_separation_J_per_m2": 0.02, "contact_potential_eV": 0.01}, "definitions": {"work_of_separation_J_per_m2": "The energy to part the interface into two relaxed slabs, with the film still strained.", "shortest_distance_across_A": "The shortest distance between an atom of the substrate and one of the film.", "contact_potential_eV": "The film's work function less the substrate's, on the bare faces that join.", "standard_errors": "Rough allowances for tied endings, a field in a slab, charge in r²SCAN's bands or a semimetal's gap on the k-mesh. They aren't statistical, and leave out the method's own error."}, "search": ["the learned potential PET-MAD, with D3's dispersion, relaxed 64 placings of 3 pairs of endings, and has a work of separation of 1.47 J/m² for this one", "Cu₁₅Si₄ ends, before relaxing and in one cell of its face, in Cu₂, Cu₂Si₂ at 0.4 Å, Cu₄ at 1.0 Å, Cu₃ at 1.3 Å", "SiTe₂ ends, before relaxing and in one cell of its face, in Te, Si at 1.6 Å"], "other_endings": ["in the same DFT with Cu₁₅Si₄ ending in Cu, Cu₂Si₂ at 0.4 Å, Cu₄ at 1.0 Å, Cu₃ at 1.3 Å (the cut goes through a plane of Cu₂, and leaves it partly filled, with Cu), which ranks 0.03 J/m² behind: contact potential +0.24 eV and work of separation 1.22 J/m², with a bare work function of 4.70 eV for Cu₁₅Si₄ and Te–Cu nearest across (its joined cell's furthest atom, of Te, moved 1.50 Å; less sure, for a rearranged joined cell and the start of a reaction or of mixing)", "in the same DFT with Cu₁₅Si₄ ending in Cu₂Si₂, Cu₄ at 0.6 Å, Cu₃ at 0.9 Å, Cu₂ at 1.2 Å, which ranks 0.08 J/m² behind: contact potential +0.22 eV and work of separation 1.18 J/m², with a bare work function of 4.72 eV for Cu₁₅Si₄ and Te–Cu nearest across (its joined cell's furthest atom, of Te, moved 1.35 Å; less sure, for a rearranged joined cell and the start of a reaction or of mixing)", "another pair of endings ties with the first, in this ranking or in the potential's alone, so its values could have come first"], "bonding": "shortest distance across 2.50 Å (Te–Cu, the film's atom first); contacts within 1.17 times their covalent radii and 0.7 Å of both atoms' shortest: Te–Cu 18.5 per nm² at 2.50–3.10 Å, Te–Si 2.2 per nm² at 2.60–2.66 Å", "structure": {"cell_A": [[9.591, 9.591, 0.0], [-9.591, 9.591, 0.0], [0.0, 0.0, 38.4]], "symbols": "Cu Cu Si Si Cu Cu Cu Cu Cu Cu Cu Cu Cu Si Si Cu Cu Cu Cu Cu Cu Si Si Cu Cu Cu Cu Cu Cu Cu Cu Cu Si Si Cu Cu Cu Cu Cu Cu Si Si Cu Cu Cu Cu Cu Cu Cu Cu Cu Si Si Cu Cu Cu Cu Cu Cu Si Si Cu Cu Cu Cu Cu Cu Cu Cu Cu Si Si Cu Cu Cu Cu Cu Cu Si Si Cu Cu Cu Cu Cu Cu Cu Cu Cu Si Si Cu Cu Cu Cu Cu Cu Si Si Cu Cu Cu Cu Cu Cu Cu Cu Cu Si Si Cu Cu Cu Cu Cu Cu Si Si Cu Cu Cu Cu Cu Cu Cu Cu Cu Si Si Cu Cu Cu Cu Cu Cu Si Si Cu Cu Cu Cu Cu Cu Cu Cu Cu Si Si Cu Cu Cu Cu Cu Cu Si Si Cu Cu Cu Cu Cu Cu Cu Cu Cu Si Si Cu Cu Cu Cu Cu Cu Si Si Cu Cu Cu Cu Cu Cu Cu Cu Cu Si Si Cu Cu Cu Cu Te Si Te Te Si Te Te Si Te Te Si Te Te Si Te Te Si Te Te Si Te Te Si Te Te Si Te Te Si Te Te Si Te Te Si Te Te Si Te Te Si Te Te Si Te Te Si Te Te Si Te Te Si Te Te Si Te Te Si Te Te Si Te Te Si Te Te Si Te Te Si Te Te Si Te Te Si Te Te Si Te Te Si Te Te Si Te Te Si Te", "substrate_atoms": 190, "positions_from_the_learned_potential_A": [[1.45, 3.81, 7.74], [3.34, 5.77, 7.74], [-6.71, 11.45, 7.69], [1.92, 7.73, 7.69], [-8.47, 9.96, 8.04], [3.67, 9.22, 8.04], [5.64, 7.54, 8.41], [-0.85, 11.64, 8.41], [-2.4, 9.59, 8.4], [-0.37, 17.53, 8.55], [-4.43, 11.24, 8.54], [-2.75, 13.1, 8.78], [-2.05, 15.68, 8.78], [5.24, 5.26, 9.12], [-0.44, 13.92, 9.12], [1.33, 5.93, 9.05], [3.46, 3.65, 9.06], [3.53, 7.25, 9.65], [1.26, 2.34, 9.66], [1.53, 8.53, 10.04], [-6.32, 10.65, 10.04], [5.25, 9.21, 9.98], [-0.45, 9.97, 9.98], [-2.73, 11.0, 10.34], [7.52, 8.18, 10.34], [-4.4, 12.87, 10.7], [-0.4, 15.91, 10.7], [-2.4, 14.39, 10.8], [5.57, 6.8, 10.96], [-0.78, 12.38, 10.96], [1.12, 4.44, 11.08], [3.68, 5.15, 11.08], [2.83, 2.84, 11.55], [1.97, 6.76, 11.55], [3.52, 8.77, 11.64], [-8.32, 10.41, 11.64], [-4.74, 10.8, 11.97], [-0.06, 8.38, 11.97], [6.15, 8.76, 12.31], [-1.35, 10.42, 12.31], [-1.99, 16.36, 12.41], [-2.81, 12.41, 12.41], [-3.72, 14.76, 12.79], [-1.08, 14.01, 12.79], [0.84, 2.77, 13.03], [3.96, 6.82, 13.03], [2.4, 4.8, 13.15], [-5.17, 12.83, 13.27], [0.37, 6.35, 13.27], [2.02, 8.27, 13.51], [-6.82, 10.91, 13.51], [0.42, 0.43, 13.94], [4.4, 9.15, 13.94], [-3.23, 10.68, 13.99], [8.07, 8.48, 13.98], [-1.19, 11.98, 14.36], [6.0, 7.26, 14.33], [-3.25, 13.29, 14.72], [-1.56, 15.5, 14.72], [0.41, 4.37, 14.77], [4.33, 5.2, 14.75], [2.05, 6.11, 15.18], [2.72, 3.42, 15.13], [0.39, 8.04, 15.36], [-5.16, 11.17, 15.43], [-7.17, 9.59, 15.54], [0.79, 2.02, 15.72], [3.99, 7.53, 15.69], [5.81, 9.25, 16.06], [-1.04, 9.93, 15.99], [7.62, 7.64, 16.35], [-2.81, 11.56, 16.33], [-1.36, 13.57, 16.32], [-3.53, 15.3, 16.26], [-0.04, 5.96, 16.59], [-4.88, 13.26, 16.71], [1.42, 4.02, 17.12], [3.37, 5.7, 17.23], [-6.79, 11.59, 17.14], [1.95, 7.64, 17.12], [-8.51, 9.8, 17.53], [3.67, 9.27, 17.62], [-0.68, 11.61, 17.75], [5.54, 7.57, 17.89], [-2.36, 9.75, 18.04], [-0.29, 17.41, 18.14], [-4.51, 11.28, 18.02], [-2.73, 13.05, 18.27], [-2.05, 15.57, 18.14], [5.25, 5.27, 18.5], [-0.41, 13.85, 18.54], [1.1, 6.04, 18.7], [3.3, 3.73, 18.9], [3.37, 7.35, 19.16], [1.17, 2.33, 18.9], [1.45, 13.4, 7.74], [3.34, 15.36, 7.74], [2.88, 11.45, 7.69], [-7.67, 7.73, 7.69], [1.12, 9.96, 8.04], [-5.92, 9.22, 8.04], [-3.95, 7.54, 8.41], [-0.85, 2.05, 8.41], [7.19, 9.59, 8.4], [-0.37, 7.94, 8.55], [5.16, 11.24, 8.54], [-2.75, 3.5, 8.78], [-2.05, 6.08, 8.78], [-4.35, 5.26, 9.12], [-0.44, 4.33, 9.12], [1.33, 15.53, 9.05], [3.46, 13.24, 9.06], [-6.06, 7.25, 9.65], [1.26, 11.93, 9.66], [-8.06, 8.53, 10.04], [3.27, 10.65, 10.04], [-4.34, 9.21, 9.98], [9.14, 9.97, 9.98], [6.86, 11.0, 10.34], [-2.07, 8.18, 10.34], [5.19, 12.87, 10.7], [-0.4, 6.32, 10.7], [-2.4, 4.79, 10.8], [-4.02, 6.8, 10.96], [-0.78, 2.79, 10.96], [1.12, 14.03, 11.08], [3.68, 14.74, 11.08], [2.83, 12.43, 11.55], [1.97, 16.35, 11.55], [-6.07, 8.77, 11.64], [1.28, 10.41, 11.64], [4.85, 10.8, 11.97], [-0.06, 17.97, 11.97], [-3.45, 8.76, 12.31], [8.24, 10.42, 12.31], [-1.99, 6.77, 12.41], [-2.81, 2.82, 12.41], [-3.72, 5.17, 12.79], [-1.08, 4.42, 12.79], [0.84, 12.36, 13.03], [-5.63, 6.82, 13.03], [2.4, 14.39, 13.15], [4.42, 12.83, 13.27], [0.37, 15.95, 13.27], [-7.57, 8.27, 13.51], [2.77, 10.91, 13.51], [0.41, 10.02, 13.92], [-5.21, 9.17, 13.95], [6.41, 10.58, 14.02], [-1.58, 8.56, 14.0], [-1.19, 2.39, 14.32], [-3.61, 7.23, 14.31], [-3.23, 3.71, 14.67], [-1.59, 5.88, 14.67], [0.45, 13.97, 14.77], [-5.21, 5.23, 14.76], [2.08, 15.76, 15.12], [2.78, 13.09, 15.18], [0.38, 17.64, 15.47], [4.45, 11.18, 15.33], [2.46, 9.57, 15.52], [0.88, 11.6, 15.62], [-5.57, 7.56, 15.73], [-3.67, 9.25, 15.89], [8.45, 9.95, 15.85], [-1.95, 7.64, 16.26], [6.74, 11.55, 16.28], [-1.42, 3.94, 16.32], [-3.46, 5.72, 16.3], [0.11, 15.52, 16.68], [4.88, 13.21, 16.63], [1.39, 13.45, 17.15], [3.39, 15.14, 17.11], [2.89, 11.54, 17.1], [2.0, 17.15, 17.16], [1.12, 9.9, 17.52], [-5.92, 9.31, 17.59], [-0.95, 1.97, 17.73], [-3.83, 7.65, 17.79], [7.21, 9.48, 18.02], [-0.38, 8.06, 17.96], [5.19, 11.12, 18.02], [-2.84, 3.55, 18.36], [-1.94, 6.02, 18.26], [-4.31, 5.39, 18.52], [-0.46, 4.19, 18.51], [1.5, 15.38, 18.83], [3.69, 13.13, 18.71], [-5.97, 7.19, 18.96], [1.48, 11.82, 19.07], [3.53, 7.75, 30.71], [4.58, 9.67, 29.09], [5.63, 7.75, 27.46], [3.49, 7.8, 23.85], [4.51, 9.68, 22.19], [5.64, 7.79, 20.55], [-2.86, 15.42, 30.71], [-1.82, 17.34, 29.09], [-0.77, 15.42, 27.46], [-2.84, 15.41, 23.92], [-1.81, 17.37, 22.59], [-0.73, 15.64, 20.47], [0.33, 13.5, 30.71], [1.38, 15.42, 29.09], [2.43, 13.5, 27.46], [0.23, 13.38, 23.95], [1.34, 15.5, 22.72], [2.39, 13.63, 20.82], [0.33, 5.83, 30.71], [1.38, 7.75, 29.09], [2.43, 5.83, 27.46], [0.3, 5.92, 24.12], [1.31, 7.68, 22.32], [2.37, 5.62, 20.85], [3.53, 3.91, 30.71], [4.58, 5.83, 29.09], [-3.96, 13.5, 27.46], [3.54, 4.04, 24.22], [4.6, 5.9, 22.41], [-4.08, 13.3, 20.58], [-2.86, 11.59, 30.71], [-1.82, 13.5, 29.09], [-0.77, 11.58, 27.46], [-2.8, 11.61, 23.86], [-1.8, 13.53, 22.25], [-0.84, 11.52, 20.42], [0.33, 9.67, 30.71], [1.38, 11.58, 29.09], [2.43, 9.67, 27.46], [0.21, 9.59, 23.83], [1.32, 11.54, 22.38], [2.39, 9.61, 20.41], [-2.86, 3.91, 30.71], [-1.82, 5.83, 29.09], [-0.77, 3.91, 27.46], [-2.97, 3.9, 24.13], [-1.82, 5.82, 22.56], [-0.76, 3.83, 21.07], [0.33, 1.99, 30.71], [1.38, 3.91, 29.09], [-7.16, 11.58, 27.46], [0.19, 2.03, 24.34], [1.33, 3.84, 22.76], [-7.17, 11.45, 21.09], [-6.06, 9.67, 30.71], [-5.01, 11.58, 29.09], [-3.96, 9.67, 27.46], [-6.11, 9.7, 24.37], [-5.18, 11.65, 22.88], [-4.28, 9.39, 19.73], [-2.86, 7.75, 30.71], [-1.82, 9.67, 29.09], [-0.77, 7.75, 27.46], [-2.91, 7.82, 24.03], [-1.88, 9.58, 22.27], [-0.84, 7.59, 20.49], [6.73, 9.67, 30.71], [-1.82, 1.99, 29.09], [8.82, 9.67, 27.46], [6.57, 9.61, 23.99], [-1.93, 2.03, 22.7], [9.12, 9.86, 19.72], [0.33, 17.34, 30.71], [-8.21, 9.67, 29.09], [-7.16, 7.75, 27.46], [0.22, 17.31, 24.3], [-8.24, 9.72, 22.94], [-7.24, 7.84, 21.1], [3.53, 15.42, 30.71], [-5.01, 7.75, 29.09], [-3.96, 5.83, 27.46], [3.43, 15.3, 24.27], [-5.24, 7.64, 22.85], [-4.05, 5.92, 21.06], [3.53, 11.59, 30.71], [4.58, 13.5, 29.09], [5.63, 11.58, 27.46], [3.46, 11.47, 23.92], [4.53, 13.45, 22.47], [5.68, 11.65, 20.58]], "relaxed_positions_A": [[1.45, 3.81, 7.74], [3.34, 5.77, 7.74], [-6.71, 11.45, 7.69], [1.92, 7.73, 7.69], [-8.47, 9.96, 8.04], [3.67, 9.22, 8.04], [5.64, 7.54, 8.41], [-0.85, 11.64, 8.41], [-2.4, 9.59, 8.4], [-0.37, 17.53, 8.55], [-4.43, 11.24, 8.54], [-2.75, 13.1, 8.78], [-2.05, 15.68, 8.78], [5.24, 5.26, 9.12], [-0.44, 13.92, 9.12], [1.33, 5.93, 9.05], [3.46, 3.65, 9.06], [3.53, 7.25, 9.65], [1.26, 2.34, 9.66], [1.53, 8.53, 10.04], [-6.32, 10.65, 10.04], [5.25, 9.21, 9.98], [-0.45, 9.97, 9.98], [-2.73, 11.0, 10.34], [7.52, 8.18, 10.34], [-4.4, 12.87, 10.7], [-0.4, 15.91, 10.7], [-2.4, 14.39, 10.8], [5.57, 6.8, 10.96], [-0.78, 12.38, 10.96], [1.12, 4.44, 11.08], [3.68, 5.15, 11.08], [2.83, 2.84, 11.55], [1.97, 6.76, 11.55], [3.52, 8.77, 11.64], [-8.32, 10.41, 11.64], [-4.74, 10.8, 11.97], [-0.06, 8.38, 11.97], [6.15, 8.76, 12.31], [-1.35, 10.42, 12.31], [-1.99, 16.36, 12.41], [-2.81, 12.41, 12.41], [-3.72, 14.76, 12.79], [-1.08, 14.01, 12.79], [0.84, 2.77, 13.03], [3.96, 6.82, 13.03], [2.4, 4.8, 13.15], [-5.17, 12.83, 13.27], [0.37, 6.35, 13.27], [2.02, 8.27, 13.51], [-6.82, 10.91, 13.51], [0.41, 0.42, 13.93], [4.39, 9.16, 13.93], [-3.24, 10.67, 13.99], [8.05, 8.5, 14.0], [-1.19, 11.97, 14.37], [5.99, 7.24, 14.34], [-3.25, 13.29, 14.73], [-1.57, 15.49, 14.72], [0.43, 4.38, 14.76], [4.34, 5.21, 14.76], [2.04, 6.12, 15.2], [2.74, 3.42, 15.14], [0.39, 8.03, 15.39], [-5.16, 11.16, 15.44], [-7.19, 9.61, 15.54], [0.79, 2.02, 15.7], [3.98, 7.56, 15.69], [5.84, 9.24, 16.02], [-1.05, 9.92, 16.0], [7.63, 7.64, 16.36], [-2.83, 11.55, 16.35], [-1.35, 13.53, 16.32], [-3.52, 15.31, 16.29], [-0.06, 5.97, 16.66], [-4.85, 13.26, 16.72], [1.41, 4.0, 17.1], [3.41, 5.69, 17.19], [-6.79, 11.59, 17.15], [1.97, 7.65, 17.17], [-8.5, 9.84, 17.58], [3.7, 9.3, 17.6], [-0.77, 11.55, 17.81], [5.55, 7.61, 17.9], [-2.37, 9.65, 18.04], [-0.31, 17.46, 18.13], [-4.51, 11.27, 18.05], [-2.74, 13.09, 18.29], [-2.05, 15.6, 18.2], [5.25, 5.31, 18.54], [-0.41, 13.83, 18.53], [1.27, 5.94, 18.69], [3.3, 3.76, 18.87], [3.39, 7.36, 19.18], [1.2, 2.36, 18.96], [1.45, 13.4, 7.74], [3.34, 15.36, 7.74], [2.88, 11.45, 7.69], [-7.67, 7.73, 7.69], [1.12, 9.96, 8.04], [-5.92, 9.22, 8.04], [-3.95, 7.54, 8.41], [-0.85, 2.05, 8.41], [7.19, 9.59, 8.4], [-0.37, 7.94, 8.55], [5.16, 11.24, 8.54], [-2.75, 3.5, 8.78], [-2.05, 6.08, 8.78], [-4.35, 5.26, 9.12], [-0.44, 4.33, 9.12], [1.33, 15.53, 9.05], [3.46, 13.24, 9.06], [-6.06, 7.25, 9.65], [1.26, 11.93, 9.66], [-8.06, 8.53, 10.04], [3.27, 10.65, 10.04], [-4.34, 9.21, 9.98], [9.14, 9.97, 9.98], [6.86, 11.0, 10.34], [-2.07, 8.18, 10.34], [5.19, 12.87, 10.7], [-0.4, 6.32, 10.7], [-2.4, 4.79, 10.8], [-4.02, 6.8, 10.96], [-0.78, 2.79, 10.96], [1.12, 14.03, 11.08], [3.68, 14.74, 11.08], [2.83, 12.43, 11.55], [1.97, 16.35, 11.55], [-6.07, 8.77, 11.64], [1.28, 10.41, 11.64], [4.85, 10.8, 11.97], [-0.06, 17.97, 11.97], [-3.45, 8.76, 12.31], [8.24, 10.42, 12.31], [-1.99, 6.77, 12.41], [-2.81, 2.82, 12.41], [-3.72, 5.17, 12.79], [-1.08, 4.42, 12.79], [0.84, 12.36, 13.03], [-5.63, 6.82, 13.03], [2.4, 14.39, 13.15], [4.42, 12.83, 13.27], [0.37, 15.95, 13.27], [-7.57, 8.27, 13.51], [2.77, 10.91, 13.51], [0.41, 10.02, 13.94], [-5.21, 9.18, 13.93], [6.37, 10.61, 14.02], [-1.57, 8.55, 14.01], [-1.2, 2.37, 14.32], [-3.6, 7.22, 14.33], [-3.24, 3.69, 14.7], [-1.56, 5.89, 14.7], [0.44, 13.97, 14.76], [-5.22, 5.22, 14.77], [2.06, 15.73, 15.16], [2.77, 13.04, 15.16], [0.38, 17.65, 15.46], [4.42, 11.15, 15.38], [2.41, 9.59, 15.53], [0.82, 11.62, 15.7], [-5.61, 7.59, 15.68], [-3.68, 9.23, 15.9], [8.46, 9.97, 15.89], [-1.93, 7.63, 16.34], [6.72, 11.54, 16.35], [-1.35, 3.89, 16.29], [-3.43, 5.68, 16.31], [0.03, 15.54, 16.69], [4.83, 13.21, 16.65], [1.43, 13.56, 17.11], [3.45, 15.23, 17.12], [2.86, 11.57, 17.15], [1.99, 17.17, 17.17], [1.12, 9.91, 17.57], [-5.92, 9.32, 17.59], [-0.91, 1.99, 17.77], [-3.92, 7.6, 17.76], [7.17, 9.52, 18.03], [-0.33, 8.02, 18.07], [5.14, 11.19, 18.11], [-2.81, 3.58, 18.3], [-1.98, 6.04, 18.32], [-4.31, 5.36, 18.58], [-0.46, 4.24, 18.53], [1.49, 15.42, 18.81], [3.56, 13.26, 18.72], [-6.0, 7.23, 19.04], [1.36, 11.97, 19.04], [3.61, 7.74, 30.94], [4.66, 9.65, 29.31], [5.71, 7.74, 27.68], [3.52, 7.74, 23.88], [4.51, 9.64, 22.24], [5.64, 7.74, 20.58], [-2.79, 15.41, 30.94], [-1.74, 17.33, 29.31], [-0.69, 15.41, 27.68], [-2.84, 15.37, 23.98], [-1.77, 17.36, 22.71], [-0.62, 15.65, 20.45], [0.41, 13.49, 30.94], [1.46, 15.41, 29.31], [2.51, 13.49, 27.68], [0.23, 13.39, 24.05], [1.36, 15.47, 22.8], [2.38, 13.55, 20.94], [0.41, 5.82, 30.94], [1.46, 7.74, 29.31], [2.51, 5.82, 27.68], [0.29, 5.9, 24.16], [1.31, 7.71, 22.37], [2.33, 5.68, 20.94], [3.61, 3.9, 30.94], [4.66, 5.82, 29.31], [-3.89, 13.49, 27.68], [3.54, 4.02, 24.29], [4.62, 5.82, 22.45], [-4.14, 13.28, 20.59], [-2.79, 11.57, 30.94], [-1.74, 13.49, 29.31], [-0.69, 11.57, 27.68], [-2.75, 11.63, 24.01], [-1.77, 13.49, 22.34], [-0.87, 11.49, 20.51], [0.41, 9.66, 30.94], [1.46, 11.57, 29.31], [2.51, 9.65, 27.68], [0.24, 9.57, 23.98], [1.33, 11.48, 22.48], [2.37, 9.61, 20.58], [-2.79, 3.9, 30.94], [-1.74, 5.82, 29.31], [-0.69, 3.9, 27.68], [-2.97, 3.87, 24.15], [-1.82, 5.82, 22.6], [-0.78, 3.82, 21.09], [0.41, 1.98, 30.94], [1.46, 3.9, 29.31], [-7.08, 11.57, 27.68], [0.18, 2.03, 24.43], [1.34, 3.83, 22.81], [-7.23, 11.42, 21.18], [-5.98, 9.66, 30.94], [-4.93, 11.57, 29.31], [-3.89, 9.65, 27.68], [-6.04, 9.7, 24.5], [-5.13, 11.64, 22.95], [-4.3, 9.35, 19.71], [-2.79, 7.74, 30.94], [-1.74, 9.65, 29.31], [-0.69, 7.74, 27.68], [-2.9, 7.83, 24.12], [-1.84, 9.58, 22.4], [-0.89, 7.62, 20.62], [6.81, 9.66, 30.94], [-1.74, 1.98, 29.31], [8.9, 9.65, 27.68], [6.55, 9.57, 24.08], [-1.92, 1.95, 22.75], [9.1, 9.87, 19.71], [0.41, 17.33, 30.94], [-8.13, 9.65, 29.31], [-7.08, 7.74, 27.68], [0.24, 17.3, 24.43], [-8.22, 9.72, 23.11], [-7.26, 7.87, 21.19], [3.61, 15.41, 30.94], [-4.93, 7.74, 29.31], [-3.89, 5.82, 27.68], [3.45, 15.28, 24.34], [-5.25, 7.67, 22.96], [-4.11, 5.91, 21.11], [3.61, 11.57, 30.94], [4.66, 13.49, 29.31], [5.71, 11.57, 27.68], [3.49, 11.43, 24.01], [4.54, 13.39, 22.51], [5.66, 11.59, 20.69]], "largest_force_eV_per_A": 0.03}, "notes_on_the_results": {"warnings": ["The joined cell has rearranged, moving an atom of Te in SiTe₂ by 1.5 Å, and another search could end elsewhere.", "The crystals have begun to react or mix, and the values include that. These atoms have lost at least half of their shortest bonds to their own crystal, and are bonded to the other: 2 Te of SiTe₂ (from Si to Cu)."]}, "run_times": ["structure search with the learned potential PET-MAD and D3 (280 atoms): 1,394 s on 16 vCPUs (AMD EPYC).", "r²SCAN+rVV10 relaxation of a slab in our DFT code, 7 runs (90 to 280 atoms): 133 to 2,285 s each on 16 vCPUs (AMD EPYC).", "r²SCAN+rVV10 single point of a slab in our DFT code, 7 runs (90 to 280 atoms): 81 to 782 s each on 16 vCPUs (AMD EPYC, Intel Xeon)."]}